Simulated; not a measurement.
{"fragment": "HCOOH", "formula": "CH2O2", "covered_by": "acac*, 3 in the cell, or 1.8 a nm²", "abbreviations": {"acac": "acetylacetonate, C5H7O2"}, "face": "Ru(10-15)", "about": "Part of a network of reactions for the thermal atomic layer deposition of Ru on itself. The slab was cut from the crystal at rev-vdW-DF2's lattice (a = 2.711, c = 4.276 Å), and is 7.2 Å thick, with its lowest 50% of atoms held. It has narrow (0001) terraces, between steps of both close-packed sorts. In rev-vdW-DF2's tests of this slab with Cl, CO and an adatom, a finer k-mesh than the energies' moved an energy of adsorption by up to 0.01 eV (0.6%), a wider cell (where the site was the same) by 0.01 eV (0.6%), and more held layers by 0.13 eV (7.0%), where the percentages are of those energies' mean size.", "method": "Plane-wave PAW DFT in our DFT code. rev-vdW-DF2 made the structures and vibrations, from starts that learned potentials proposed, and r²SCAN+rVV10, optB88-vdW and RPBE are single points on those structures. optB88-vdW is close kin to rev-vdW-DF2, so their agreement shows little. RPBE has no dispersion, so it binds large fragments too weakly, to the slab and to each other. A star marks what is adsorbed. Energies are electronic, with no zero-point energy unless they say so. PET-MAD ran with D3 dispersion. The slab is Ru100, with its lowest 50 atoms held, in a cell of 1.69 nm² by 25 Å, with a dipole correction. Its k-mesh is 2×2 shifted for structures and 2×2 shifted for energies, which are extrapolated from a Gaussian smearing of 0.2 eV. Each energy had a search for lower electronic states. rev-vdW-DF2's also tested for a magnet, and the other methods have spin only where it found one. In a bond or a structure the slab's atoms are marked (s) and the layer's (l), and z is from the slab's highest atom under the layer alone. Atoms count as bonded within 1.22 times the sum of their covalent radii plus 0.1 Å, and hollows of different stacking aren't told apart. Wavenumbers are with the slab held still, so by the reduced mass the stretch of a bond to one of its atoms is too low, by up to about half where that atom is much the lighter. The layer is held still too, so the stretch of a heavy atom's bond to one of its light atoms can be several times too low. The layer's copies are spectators, and whatever the equation names is added to them. Every structure has that same count, which stay whole on the slab but are arranged anew, and its energy is taken against the layer alone, as its own search arranged it, which needn't be the lowest way. What is added can squeeze the spectators into the rest of a small cell, which can cost more than on a wide face at this coverage. Only a metal atom that is added, bare or in a complex, may bond to spectators, and not if one of its ligands is their like. Any other bond to one counts as another species, and so as another step. Whether such a layer would form, or last at a process's temperature, isn't tested here.", "the_layer_alone_in_rev-vdW-DF2": {"copies_by_their_bonds": {"C to 1 Ru (×2); O to 1 Ru; O to 2 Ru": 1, "O to 2 Ru (×2)": 1, "C to 1 Ru (×2); O to 1 Ru (×2)": 1}}, "known_errors": ["Against 9 binding energies of H, O and small molecules on Ru, Rh and Ir, derived from measurements, the mean absolute error was 0.33 eV (29% of the mean size) in rev-vdW-DF2, 0.49 (43%) in r²SCAN+rVV10, 0.33 (29%) in optB88-vdW and 0.29 (25%) in RPBE. In rev-vdW-DF2, all of them were too strong. RPBE's error is mostly that of NH₃ and two alkanes, which it binds too weakly or not at all. In rev-vdW-DF2, 7 differences between them of over 0.2 eV (0.61 on average) were 25% off, and 100% had the right sign. So rev-vdW-DF2 missed our pass mark (0.2 eV and 25%, with differences under 50% off and 85% right in sign). Trends between faces are barely tested. No measured case had a halogen, a precursor or a large ligand, or was on Mo or a compound.", "That check is of clean faces. Among spectators only two values were checked, water's binding among O on Ru and CO's barrier to burning among O on Rh (with 0.44 of a layer, against the measured 0.5), and the mean absolute error was 0.18 eV (20% of the mean size) in rev-vdW-DF2, 0.33 (37%) in r²SCAN+rVV10, 0.18 (21%) in optB88-vdW and 0.27 (30%) in RPBE. These are too few for a pass.", "A lower arrangement may exist. A fragment that is no step's reactant has seldom had such a start.", "Of 161 random states and tops on covered faces, a search twice as long from another seed found one lower by over 0.1 eV for 29 (18%), by 1.12 eV at most, and only a higher one for 25. It found one for 1 of the 2 that had none.", "In 14 random cases with no spin in the narrower cells, VASP's r²SCAN+rVV10 gave the saddles' heights over their two ends within 0.008 eV of this program's on average (1.0% of their mean size), and 0.04 eV at worst."], "search": "The learned potential PET-MAD relaxed 66 starts, and then 32 changes to the lowest. Some were set aside, as it broke up (3 starts). Another learned potential relaxed the lowest again. DFT relaxed 5 of the proposed structures. The given state is from one that was taken from the path of a step.", "reaction": "HCOOH(g) → HCOOH*", "its_energy_eV": {"covered": {"rev-vdW-DF2": -1.56, "r²SCAN+rVV10": -1.86, "optB88-vdW": -1.47, "RPBE": -0.31, "range": "1.55 eV, 119% of their mean size (0.39 eV without RPBE)", "signs": "agree"}}, "in_rev-vdW-DF2": {"bonded": "O to 1 Ru (×2); C to 1 Ru", "bonds_to_the_slab_Å": {"O1–Ru(s)": [2.01], "C2–Ru(s)": [2.11], "O4–Ru(s)": [2.24]}, "own_bonds_Å": {"O1–C2": 1.32, "C2–H3": 1.1, "C2–O4": 1.44, "O4–H5": 0.99}, "bader_charge_e": -0.41, "bader_charges_e": {"O1": -1.03, "C2": 0.94, "H3": 0.1, "O4": -1.01, "H5": 0.6}, "work_function_eV": {"the_layer_alone": 4.04, "with_it": 4.36}, "wavenumbers_cm-1": "75 144 150 252 370 473 559 706 786 957 1088 1224 1295 2949 3370", "to_the_nearest_spectators_Å": ["H5–O(l) 2.11", "H3–O(l) 2.65", "O4–H(l) 3.76"], "structure_Å": "O1 0.00 0.00 1.88; C2 -0.90 0.95 1.71; H3 -1.95 0.71 1.96; O4 -0.48 2.25 2.17; H5 -1.26 2.84 2.37; Ru(s) 0.59 -0.30 -0.02; Ru(s) -0.74 2.09 -0.05; O(l) -2.36 4.59 1.99; O(l) -4.23 -0.35 1.11; H(l) 3.11 3.17 1.54"}, "notes": ["So that value says nothing of the layer's effect, and isn't given."], "run_times": ["a search for a fragment's layers with the learned potential PET-MAD (240 atoms): 7,437 s on 16 vCPUs (AMD EPYC).", "anneals by molecular dynamics, and relaxations with a learned potential, and not DFT (142 atoms): 126 s on one shared H100.", "relaxations with a learned potential, and not DFT, 2 runs (142 to 147 atoms): 1 to 3 s each on one shared H100.", "rev-vdW-DF2 relaxation of a slab in our DFT code, 9 runs (142 to 147 atoms): 265 to 714 s each on 16 vCPUs (AMD EPYC, Intel Xeon).", "rev-vdW-DF2 single point on a slab in our DFT code, with a search for lower electronic states, 4 runs (142 to 147 atoms): 78 to 1,069 s each on 16 vCPUs (AMD EPYC, Intel Xeon).", "a search for a fragment's poses with the learned potential PET-MAD (105 atoms): 786 s on 16 vCPUs (AMD EPYC).", "a search for a fragment's poses among spectators with the learned potential PET-MAD (147 atoms): 1,171 s on 16 vCPUs (AMD EPYC).", "r²SCAN+rVV10 single point on a slab in our DFT code, with a search for lower electronic states, 2 runs (142 to 147 atoms): 337 to 1,121 s each on 16 vCPUs (AMD EPYC, Intel Xeon).", "optB88-vdW single point on a slab in our DFT code, with a search for lower electronic states, 2 runs (142 to 147 atoms): 82 to 242 s each on 16 vCPUs (AMD EPYC, Intel Xeon).", "RPBE single point on a slab in our DFT code, with a search for lower electronic states, 2 runs (142 to 147 atoms): 64 to 99 s each on 16 vCPUs (AMD EPYC, Intel Xeon).", "rev-vdW-DF2 force constants of an adsorbate by finite differences in our DFT code (147 atoms): 3,890 s on 16 vCPUs (Intel Xeon)."]}